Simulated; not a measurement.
{"formula": "ZnGaSn", "space_group": "I4mm", "property": "electric field gradients and quadrupole couplings", "method": {"name": "r²SCAN", "program": "dft", "known_error": "In our tests on 74 crystals, 83 quadrupole couplings of various elements lay typically 10% from the measured ones, and within 25% four times in five, though small ones can be far off."}, "notes": ["Spin–orbit coupling is left out, which can move the gradients at and beside Sn. In our tests it moved some heavy elements' by next to nothing, and Bi's in Bi₂Se₃ by over half.", "The remaining notes are on the crystal's structure and ground state.", "r²SCAN puts grey tin, the reference for Sn, about 0.1 eV per atom too far below white tin, the metal (against the real difference in Mehl et al., arXiv:2010.07168). So a metal's formation energy can be about 0.1 eV too high for each Sn atom, as our fit to measured intermetallics also finds, with a wide scatter. That changes its energy above the hull only where elemental Sn is a competing phase."], "caution": "Some of these results are doubtful; see the notes after them.", "structure": {"cell": {"a": 3.122, "c": 12.424}, "sites": [["Zn", "2a", 0, 0, 0], ["Ga", "2a", 0, 0, 0.3657], ["Sn", "2a", 0, 0, 0.6738]], "relaxed_in": "r²SCAN", "starting_structure": "a calculated one from the Alexandria database"}, "values": {"sites": null}, "ground_state": {"method": "r²SCAN", "program": "dft", "energy_above_hull_meV_per_atom": 217, "magnetic_order": "none"}, "notes_on_the_results": {"notes": ["The gradients are for atoms at rest. Vzz is the tensor's principal value of largest size, in 10²¹ V/m², and η its asymmetry. C_Q is the size of eQVzz/h, for ⁶⁹Ga, which has spin 3/2 and Q = +171 mb (Stone, IAEA, INDC(NDS)-0833, 2021). None is given as a value, since a gradient at Ga didn't settle.", "The gradient at Ga didn't settle, since its Vzz of about +0.03 changes by 0.08 on a coarser mesh of k-points.", "Vzz at other sites: Zn −0.37, Sn +1.75.", "At another element's site that isn't called unsure, a coarser mesh of k-points may change the gradient by up to a quarter, or by 0.04 × 10²¹ V/m² where it is small."]}, "run_times": {"this_property": ["r²SCAN single point with electric field gradients (3 atoms, 18,000 k-points): 35 s on 16 vCPUs (Intel Xeon).", "r²SCAN single point with electric field gradients (3 atoms, 6,561 k-points): 43 s on 4 vCPUs (Intel Xeon).", "Together these used 12 vCPU-minutes."]}}